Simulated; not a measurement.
{"series": "Knocking O, kicked with any ligands of its own, off a rearranged form of amorphous Al₂O₃ with OH, along the normal, after a modification (added HF)", "what_changes": "the coverage, and with it the site", "about": "These values are gathered from the members' own records, and the series may have further members that aren't given here. A pair of members is compared in the methods that have both. The methods disagree on it if two put it in opposite orders, each by more than any stated margin, and it's otherwise too close to tell if one is within that margin. Signs are counted likewise. A percentage is null where the mean size is within the margin. Agreement between methods doesn't show that they're right.", "quantities": [{"quantity": "the least kick that takes it off, in eV", "methods_and_checks": ["Molecular dynamics in r²SCAN in VASP, on few k-points, with each threshold found to within 3%. Where surfaces are compared, each has one site, chosen for its few bonds to the host, and beside a foreign atom if any is. It needn't be the easiest site. A group's atoms all get the same velocity, and the threshold for a recoil of just one of them could be quite different. A sample was searched again in other functionals. Three thresholds in r²SCAN were checked against electron-beam damage. A threshold's largest part is the energy to free an atom, which was checked by 24 elements' cohesive energies, without zero-point or spin–orbit terms. In r²SCAN those are a mean of 0.36 eV (6%) off, and the differences between elements 0.51 eV (25%), of which 94% have the right sign. The three thresholds meet the marks that were set beforehand, and those differences miss theirs, of 20%. Neither check has a surface of this sort, so it's unchecked."], "members": [{"member": "none: H₂O from atom 87, with 1 bond to Al", "r²SCAN": 2.0}, {"member": "6 in the cell, or 5.4 per nm²: H₂O from atom 105, with 0 bonds to the rest", "note": "Its own record lists doubts.", "r²SCAN": 1.12}]}, {"quantity": "the frozen removal energy, in eV", "methods_and_checks": ["In VASP, on few k-points. The energy to take the kicked atoms far away with every atom frozen, theirs and the slab's, as single points on the r²SCAN structure. The slab and the free atoms are each neutral, and each the lowest that a few starting spins led to. The other methods start from r²SCAN's electronic states, and only rVV10 has long-range dispersion. Nothing relaxes, so it's more than a desorption energy. It can't be measured."], "members": [{"member": "none: H₂O from atom 87, with 1 bond to Al", "r²SCAN": 1.85, "r²SCAN+rVV10": 2.01, "PBEsol": 1.81, "RPBE": 1.12, "HSE06": 1.65}, {"member": "6 in the cell, or 5.4 per nm²: H₂O from atom 105, with 0 bonds to the rest", "note": "Its own record lists doubts.", "r²SCAN": 1.21, "r²SCAN+rVV10": 1.33, "PBEsol": 1.25, "RPBE": 0.78, "HSE06": 1.1}], "agreement": {"margin": 0.1, "all methods": {"on_each_member's_sign": {"agree": 2, "disagree": 0}, "on_each_pair's_order": {"agree": 1, "disagree": 0}}, "r²SCAN+rVV10 against r²SCAN": {"on_each_member's_sign": {"agree": 2, "disagree": 0}, "on_each_pair's_order": {"agree": 1, "disagree": 0}, "mean_difference": 0.14, "mean_absolute_difference_as_percent_of_the_mean_size": 9.2, "mean_absolute_difference_in_changes_between_members_as_percent_of_their_mean_size": 6.2}, "PBEsol against r²SCAN": {"on_each_member's_sign": {"agree": 2, "disagree": 0}, "on_each_pair's_order": {"agree": 1, "disagree": 0}, "mean_difference": 0.0, "mean_absolute_difference_as_percent_of_the_mean_size": 2.6, "mean_absolute_difference_in_changes_between_members_as_percent_of_their_mean_size": 12.5}, "RPBE against r²SCAN": {"on_each_member's_sign": {"agree": 2, "disagree": 0}, "on_each_pair's_order": {"agree": 1, "disagree": 0}, "mean_difference": -0.58, "mean_absolute_difference_as_percent_of_the_mean_size": 37.9, "mean_absolute_difference_in_changes_between_members_as_percent_of_their_mean_size": 46.9}, "HSE06 against r²SCAN": {"on_each_member's_sign": {"agree": 2, "disagree": 0}, "on_each_pair's_order": {"agree": 1, "disagree": 0}, "mean_difference": -0.155, "mean_absolute_difference_as_percent_of_the_mean_size": 10.1, "mean_absolute_difference_in_changes_between_members_as_percent_of_their_mean_size": 14.1}}}]}